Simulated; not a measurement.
{"material": "amorphous Hf₀.₈La₀.₂O₁.₉ on Si", "family": "amorphous insulators on silicon, germanium and other cubic channels", "design": {"channel": "Si", "host": "Hf", "guest": "La", "share": 0.2, "nitrogen": 0}, "what": "one periodic stack of amorphous Hf₀.₈La₀.₂O₁.₉ and Si(001), with two interfaces", "formula": "Hf32La8O92Si88", "method": "A stack is periodic, with two abrupt interfaces on Si(001), and has no native oxide, interlayer, hydrogen or fixed charge. The insulator has just enough extra anions to take the electrons of the faces' cut bonds. The insulator was melted and quenched between the faces by the learned potential PET-MAD, with every mass set to 25 u, under restraints that keep the channel whole, its back bonds free of anions, the anions apart and the film unpolarised. Then r²SCAN relaxed it for up to about eight steps at one k-point, with the channel's inner planes held, and lined up the two sides by the potentials at their atoms. The insulator's edges are medians over 6 cells of the glass alone, which PET-MAD quenched and r²SCAN relaxed. They are from PBE0 with 1/ε∞ of exact exchange, in one snapshot of PET-MAD's zero-point and 300 K vibrations. The channel's edges are HSE06's at r²SCAN's lattice, with the valence edge raised as spin–orbit coupling raises r²SCAN's. The code is our DFT code, but for the channel's lattice and spin–orbit shift and the glass's ε∞, which are VASP's.", "check_against_measurements": {"summary": "This method failed its check, against internal photoemission from one group on 12 channels and photoemission from seven groups on silicon. Between channels, a change in the insulator's conduction edge over the channel's valence edge was 0.68 eV off (root mean square), where 0.5 was allowed and predicting no change gives 0.70. A change of insulator was 0.69 eV off for electrons, against 0.64, and 0.87 for holes, against 0.92. Without silica, both were about twice as far off as predicting no change. Against internal photoemission, the conduction edges of insulators other than silica lay 0.5 eV too low on silicon, on average, and 0.5 eV too high on germanium. Barriers for holes were 0.7 eV too high on average, and Al₂O₃'s and HfO₂'s on silicon 0.9 to 2.3 eV too high. Nine of the alloy channels weren't compared, SiGe among them. The channel's gap, which the barrier for electrons subtracts, is unchecked, as are the density, the permittivity and the bonds.", "properties": {}}, "caveats": ["The potential feels no long-range field, and it sets where the ions near the interface end up, and so the interface's dipole. Melting eight pairs again in r²SCAN moved their mean barriers by up to 0.7 eV, and the standard errors leave that out.", "A stack has a gap if r²SCAN gives it over 0.3 eV at its one k-point. The others are averaged in, and the mean is unsound if they are the majority.", "By our own rule, a cell is partly crystallised if its cations' strongest Bragg peak is over half a perfect crystal's. Glassy ones have 0.15 to 0.4 of it, and some lie between.", "The hybrid's gaps of these glasses can miss those of real films by about 2 eV either way. Silica's is 9.9 eV against a measured 8.9 (Afanas'ev and Stesmans, 2000)."], "against_photoemission": "This very pair wasn't compared. In the check's HfO₂ on Si, the insulator's conduction edge over the channel's valence edge is 0.65 eV below the median of 3 series of measurements (whose values span 0.1 eV), and the barrier for holes is 1.12 eV above the median of 6 series of measurements (whose values span 0.6 eV). In the check's Hf₀.₉Si₀.₁O₂ on Si, the insulator's conduction edge over the channel's valence edge is 0.25 eV below one group's measured value, and the barrier for holes is 0.63 eV above one group's measured value. This design may miss by another amount.", "this_stack": {"electron_barrier_ev": 2.213, "hole_barrier_ev": 2.893, "r2scan_gap_at_one_k_point_ev": 0.709}, "mean_of_all_stacks": {"electron_barrier_ev": 1.648, "hole_barrier_ev": 3.462, "percent_with_a_gap": 100.0}, "partly_crystallised": false, "strongest_bragg_peak_of_the_cations": 0.312, "mean_atom_of_the_channel_faces": {"bonds_to_insulator_anions": 1.938, "bonds_to_insulator_cations": 0.0, "bonds_along_the_face": 0.0, "share_with_under_four_bonds": 0.062}, "largest_force_left_ev_angstrom": 0.12, "quench_ps": 13.8, "structure_from_learned_potential": {"lattice_angstrom": [[10.88, 0.0, 0.0], [0.0, 10.88, 0.0], [0.0, 0.0, 31.326]], "sites_fractional": [["Si", 0.9623, 0.9665, 0.4227], ["Si", 0.2651, 0.2642, 0.4344], ["Si", 0.9706, 0.4696, 0.4322], ["Si", 0.2577, 0.7646, 0.4421], ["Si", 0.468, 0.9744, 0.4433], ["Si", 0.7504, 0.2795, 0.4374], ["Si", 0.4758, 0.4717, 0.434], ["Si", 0.7713, 0.7622, 0.4436], ["Si", 0.1196, 0.3679, 0.391], ["Si", 0.3757, 0.1192, 0.3935], ["Si", 0.126, 0.867, 0.3918], ["Si", 0.365, 0.6226, 0.3955], ["Si", 0.6186, 0.3754, 0.3886], ["Si", 0.8595, 0.1307, 0.3937], ["Si", 0.6203, 0.8692, 0.3999], ["Si", 0.8672, 0.6227, 0.3933], ["Si", 0.996, 0.2433, 0.3479], ["Si", 0.2485, 0.9993, 0.3485], ["Si", 0.9956, 0.7444, 0.3484], ["Si", 0.2452, 0.499, 0.3487], ["Si", 0.4975, 0.2433, 0.3475], ["Si", 0.7408, 0.9935, 0.3507], ["Si", 0.4981, 0.7468, 0.3514], ["Si", 0.7465, 0.5016, 0.3472], ["Si", 0.125, 0.125, 0.3039], ["Si", 0.375, 0.375, 0.3039], ["Si", 0.125, 0.625, 0.3039], ["Si", 0.375, 0.875, 0.3039], ["Si", 0.625, 0.125, 0.3039], ["Si", 0.875, 0.375, 0.3039], ["Si", 0.625, 0.625, 0.3039], ["Si", 0.875, 0.875, 0.3039], ["Si", 0.0, 0.0, 0.2605], ["Si", 0.25, 0.25, 0.2605], ["Si", 0.0, 0.5, 0.2605], ["Si", 0.25, 0.75, 0.2605], ["Si", 0.5, 0.0, 0.2605], ["Si", 0.75, 0.25, 0.2605], ["Si", 0.5, 0.5, 0.2605], ["Si", 0.75, 0.75, 0.2605], ["Si", 0.125, 0.375, 0.2171], ["Si", 0.375, 0.125, 0.2171], ["Si", 0.125, 0.875, 0.2171], ["Si", 0.375, 0.625, 0.2171], ["Si", 0.625, 0.375, 0.2171], ["Si", 0.875, 0.125, 0.2171], ["Si", 0.625, 0.875, 0.2171], ["Si", 0.875, 0.625, 0.2171], ["Si", 0.0, 0.25, 0.1736], ["Si", 0.25, 0.0, 0.1736], ["Si", 0.0, 0.75, 0.1736], ["Si", 0.25, 0.5, 0.1736], ["Si", 0.5, 0.25, 0.1736], ["Si", 0.75, 0.0, 0.1736], ["Si", 0.5, 0.75, 0.1736], ["Si", 0.75, 0.5, 0.1736], ["Si", 0.125, 0.125, 0.1302], ["Si", 0.375, 0.375, 0.1302], ["Si", 0.125, 0.625, 0.1302], ["Si", 0.375, 0.875, 0.1302], ["Si", 0.625, 0.125, 0.1302], ["Si", 0.875, 0.375, 0.1302], ["Si", 0.625, 0.625, 0.1302], ["Si", 0.875, 0.875, 0.1302], ["Si", 0.9974, 0.9988, 0.0877], ["Si", 0.2556, 0.2495, 0.0865], ["Si", 0.9979, 0.4987, 0.087], ["Si", 0.2525, 0.7511, 0.0887], ["Si", 0.5002, 0.0016, 0.0841], ["Si", 0.7487, 0.2528, 0.0862], ["Si", 0.5033, 0.4935, 0.086], ["Si", 0.7497, 0.7558, 0.0856], ["Si", 0.1244, 0.3707, 0.0453], ["Si", 0.3791, 0.1314, 0.039], ["Si", 0.1308, 0.8786, 0.0466], ["Si", 0.3747, 0.6229, 0.0467], ["Si", 0.6282, 0.3726, 0.0385], ["Si", 0.8725, 0.1244, 0.0448], ["Si", 0.6328, 0.8849, 0.0389], ["Si", 0.8797, 0.6314, 0.0437], ["Si", 0.0181, 0.2253, 0.0033], ["Si", 0.2264, 0.0224, 0.0012], ["Si", 0.032, 0.735, 0.0033], ["Si", 0.2275, 0.519, 0.0054], ["Si", 0.5256, 0.2289, 0.9911], ["Si", 0.7477, 0.0299, 0.9924], ["Si", 0.5157, 0.7314, 0.0053], ["Si", 0.7373, 0.5284, 0.0008], ["O", 0.4943, 0.5514, 0.6577], ["O", 0.1927, 0.2797, 0.8919], ["O", 0.5025, 0.749, 0.5202], ["O", 0.9276, 0.0027, 0.7068], ["Hf", 0.4037, 0.8947, 0.9155], ["O", 0.2682, 0.4609, 0.6406], ["O", 0.8663, 0.812, 0.6356], ["O", 0.4218, 0.7838, 0.7292], ["O", 0.8552, 0.3015, 0.5869], ["O", 0.1111, 0.1139, 0.9847], ["O", 0.4626, 0.7639, 0.9581], ["La", 0.7097, 0.6793, 0.6633], ["Hf", 0.881, 0.1378, 0.8225], ["O", 0.423, 0.2877, 0.8575], ["Hf", 0.7248, 0.2506, 0.5429], ["O", 0.959, 0.6721, 0.5559], ["Hf", 0.0064, 0.9166, 0.6542], ["La", 0.8233, 0.8438, 0.5599], ["O", 0.8087, 0.7451, 0.7224], ["Hf", 0.3357, 0.4011, 0.9071], ["O", 0.0253, 0.4474, 0.5507], ["Hf", 0.1594, 0.3821, 0.5888], ["O", 0.7671, 0.1673, 0.7749], ["O", 0.4739, 0.2763, 0.9438], ["Hf", 0.1281, 0.8863, 0.8271], ["O", 0.6238, 0.6291, 0.9911], ["O", 0.4106, 0.5322, 0.7902], ["O", 0.8076, 0.4963, 0.639], ["O", 0.3587, 0.8727, 0.4503], ["O", 0.9443, 0.2935, 0.9654], ["O", 0.7241, 0.6567, 0.5783], ["O", 0.2461, 0.2732, 0.698], ["O", 0.7295, 0.4427, 0.5376], ["O", 0.317, 0.266, 0.5907], ["O", 0.0418, 0.535, 0.4704], ["O", 0.2313, 0.5559, 0.5661], ["O", 0.5911, 0.375, 0.7995], ["Hf", 0.0883, 0.3748, 0.8444], ["La", 0.4008, 0.2079, 0.5223], ["O", 0.7584, 0.3933, 0.7308], ["O", 0.5859, 0.2058, 0.5805], ["Hf", 0.6338, 0.2577, 0.7453], ["O", 0.7387, 0.9056, 0.7927], ["O", 0.2281, 0.2708, 0.8082], ["Hf", 0.9155, 0.4343, 0.7601], ["O", 0.7814, 0.5056, 0.9516], ["O", 0.9448, 0.2443, 0.8742], ["O", 0.8314, 0.0991, 0.5375], ["O", 0.0429, 0.3905, 0.637], ["Hf", 0.7199, 0.9053, 0.8544], ["La", 0.446, 0.9546, 0.769], ["O", 0.4958, 0.0208, 0.4922], ["O", 0.0567, 0.1107, 0.6473], ["O", 0.6804, 0.094, 0.8554], ["O", 0.269, 0.0055, 0.8113], ["O", 0.0103, 0.0186, 0.7959], ["Hf", 0.5675, 0.2045, 0.8862], ["Hf", 0.6203, 0.5572, 0.791], ["Hf", 0.0989, 0.6083, 0.5241], ["Hf", 0.8566, 0.5095, 0.5779], ["Hf", 0.3722, 0.8792, 0.6689], ["Hf", 0.112, 0.6706, 0.75], ["O", 0.9659, 0.4916, 0.8815], ["O", 0.8826, 0.9826, 0.8674], ["O", 0.5431, 0.5131, 0.4766], ["Hf", 0.8648, 0.365, 0.9149], ["O", 0.6328, 0.1249, 0.9754], ["O", 0.5958, 0.6117, 0.734], ["O", 0.1989, 0.7277, 0.4874], ["O", 0.0058, 0.3109, 0.7187], ["O", 0.1367, 0.0136, 0.8814], ["Hf", 0.2693, 0.1381, 0.8569], ["O", 0.418, 0.0682, 0.8889], ["O", 0.9968, 0.8057, 0.9601], ["O", 0.2275, 0.7381, 0.8002], ["O", 0.3166, 0.0222, 0.5539], ["O", 0.8668, 0.3703, 0.4499], ["Hf", 0.4158, 0.6032, 0.7136], ["Hf", 0.6133, 0.0545, 0.632], ["Hf", 0.4016, 0.3396, 0.786], ["O", 0.2357, 0.4976, 0.8608], ["O", 0.8787, 0.8745, 0.4522], ["O", 0.6947, 0.3276, 0.8972], ["Hf", 0.1422, 0.4213, 0.6901], ["O", 0.8372, 0.9956, 0.9529], ["La", 0.1292, 0.1138, 0.725], ["O", 0.4064, 0.0739, 0.6362], ["O", 0.7907, 0.7333, 0.8713], ["O", 0.3768, 0.363, 0.4495], ["O", 0.3118, 0.6986, 0.6676], ["Hf", 0.3542, 0.637, 0.8405], ["O", 0.3175, 0.9993, 0.7184], ["O", 0.7403, 0.7131, 0.4905], ["O", 0.0486, 0.5294, 0.803], ["O", 0.128, 0.624, 0.9915], ["O", 0.2392, 0.5431, 0.7301], ["O", 0.4819, 0.1721, 0.7746], ["O", 0.0388, 0.7902, 0.8749], ["O", 0.3184, 0.798, 0.8735], ["La", 0.6205, 0.6469, 0.9091], ["O", 0.0669, 0.8145, 0.715], ["Hf", 0.6038, 0.5977, 0.5295], ["O", 0.6755, 0.24, 0.4799], ["Hf", 0.9471, 0.1248, 0.5858], ["O", 0.5815, 0.8681, 0.8956], ["O", 0.4874, 0.5288, 0.572], ["Hf", 0.9906, 0.9353, 0.9162], ["O", 0.2846, 0.9567, 0.9598], ["O", 0.6152, 0.9441, 0.579], ["O", 0.5471, 0.679, 0.8336], ["O", 0.6237, 0.2013, 0.6828], ["O", 0.0042, 0.9512, 0.5868], ["Hf", 0.4616, 0.8955, 0.55], ["Hf", 0.8845, 0.8759, 0.7502], ["O", 0.0045, 0.5462, 0.7193], ["La", 0.4382, 0.3163, 0.6528], ["O", 0.2314, 0.2052, 0.4798], ["Hf", 0.9349, 0.6466, 0.8435], ["O", 0.4649, 0.3767, 0.7269], ["O", 0.2822, 0.4551, 0.9632], ["O", 0.5641, 0.9122, 0.6689], ["O", 0.4423, 0.5452, 0.8931], ["O", 0.9698, 0.298, 0.8005], ["O", 0.9894, 0.7682, 0.7946], ["O", 0.201, 0.9264, 0.6431], ["Hf", 0.2348, 0.0832, 0.6064], ["O", 0.4032, 0.799, 0.6019], ["Hf", 0.3677, 0.613, 0.6101], ["O", 0.7975, 0.0887, 0.6284], ["La", 0.8459, 0.2943, 0.6634], ["O", 0.8056, 0.5533, 0.8053], ["O", 0.1101, 0.2015, 0.5718]]}, "structure_after_r2scan": {"lattice_angstrom": [[10.88, 0.0, 0.0], [0.0, 10.88, 0.0], [0.0, 0.0, 31.326]], "sites_fractional": [["Si", 0.9616, 0.9684, 0.4194], ["Si", 0.2691, 0.2688, 0.4328], ["Si", 0.9738, 0.473, 0.4306], ["Si", 0.2604, 0.7687, 0.4391], ["Si", 0.4712, 0.9778, 0.4408], ["Si", 0.7523, 0.2835, 0.4361], ["Si", 0.4793, 0.4768, 0.4322], ["Si", 0.7724, 0.7631, 0.4405], ["Si", 0.1216, 0.3702, 0.3903], ["Si", 0.3779, 0.1231, 0.3925], ["Si", 0.1276, 0.8698, 0.3898], ["Si", 0.3666, 0.6255, 0.3944], ["Si", 0.6201, 0.3781, 0.3876], ["Si", 0.8601, 0.1354, 0.3926], ["Si", 0.6213, 0.8708, 0.3985], ["Si", 0.869, 0.6239, 0.392], ["Si", 0.9981, 0.2455, 0.3473], ["Si", 0.2509, 0.0019, 0.3476], ["Si", 0.996, 0.7452, 0.3473], ["Si", 0.247, 0.5002, 0.3481], ["Si", 0.4993, 0.2455, 0.3467], ["Si", 0.7424, 0.9942, 0.3499], ["Si", 0.4989, 0.7481, 0.3503], ["Si", 0.7483, 0.5023, 0.3463], ["Si", 0.125, 0.125, 0.3039], ["Si", 0.375, 0.375, 0.3039], ["Si", 0.125, 0.625, 0.3039], ["Si", 0.375, 0.875, 0.3039], ["Si", 0.625, 0.125, 0.3039], ["Si", 0.875, 0.375, 0.3039], ["Si", 0.625, 0.625, 0.3039], ["Si", 0.875, 0.875, 0.3039], ["Si", 0.0, 0.0, 0.2605], ["Si", 0.25, 0.25, 0.2605], ["Si", 0.0, 0.5, 0.2605], ["Si", 0.25, 0.75, 0.2605], ["Si", 0.5, 0.0, 0.2605], ["Si", 0.75, 0.25, 0.2605], ["Si", 0.5, 0.5, 0.2605], ["Si", 0.75, 0.75, 0.2605], ["Si", 0.125, 0.375, 0.2171], ["Si", 0.375, 0.125, 0.2171], ["Si", 0.125, 0.875, 0.2171], ["Si", 0.375, 0.625, 0.2171], ["Si", 0.625, 0.375, 0.2171], ["Si", 0.875, 0.125, 0.2171], ["Si", 0.625, 0.875, 0.2171], ["Si", 0.875, 0.625, 0.2171], ["Si", 0.0, 0.25, 0.1736], ["Si", 0.25, 0.0, 0.1736], ["Si", 0.0, 0.75, 0.1736], ["Si", 0.25, 0.5, 0.1736], ["Si", 0.5, 0.25, 0.1736], ["Si", 0.75, 0.0, 0.1736], ["Si", 0.5, 0.75, 0.1736], ["Si", 0.75, 0.5, 0.1736], ["Si", 0.125, 0.125, 0.1302], ["Si", 0.375, 0.375, 0.1302], ["Si", 0.125, 0.625, 0.1302], ["Si", 0.375, 0.875, 0.1302], ["Si", 0.625, 0.125, 0.1302], ["Si", 0.875, 0.375, 0.1302], ["Si", 0.625, 0.625, 0.1302], ["Si", 0.875, 0.875, 0.1302], ["Si", 0.9974, 0.9984, 0.0873], ["Si", 0.2553, 0.2504, 0.086], ["Si", 0.9989, 0.498, 0.0865], ["Si", 0.2523, 0.7514, 0.0884], ["Si", 0.5004, 0.0019, 0.0838], ["Si", 0.7491, 0.2524, 0.086], ["Si", 0.5027, 0.4943, 0.0857], ["Si", 0.7505, 0.7556, 0.0854], ["Si", 0.1261, 0.3716, 0.0437], ["Si", 0.379, 0.1317, 0.0381], ["Si", 0.1302, 0.8783, 0.0458], ["Si", 0.3743, 0.624, 0.0458], ["Si", 0.6297, 0.3735, 0.0381], ["Si", 0.8729, 0.1249, 0.0441], ["Si", 0.6336, 0.886, 0.0383], ["Si", 0.8813, 0.632, 0.0431], ["Si", 0.0186, 0.2248, 0.0022], ["Si", 0.2256, 0.0218, 0.0002], ["Si", 0.0323, 0.7357, 0.0018], ["Si", 0.2283, 0.5217, 0.0036], ["Si", 0.5274, 0.231, 0.991], ["Si", 0.748, 0.0316, 0.9912], ["Si", 0.5171, 0.732, 0.005], ["Si", 0.7388, 0.5296, 0.0003], ["O", 0.5028, 0.5536, 0.6558], ["O", 0.2007, 0.2858, 0.8903], ["O", 0.5111, 0.7559, 0.5173], ["O", 0.9422, 0.0075, 0.7066], ["Hf", 0.407, 0.8978, 0.9153], ["O", 0.275, 0.4669, 0.6389], ["O", 0.878, 0.8164, 0.6345], ["O", 0.437, 0.7884, 0.7267], ["O", 0.8629, 0.3079, 0.5855], ["O", 0.1092, 0.1118, 0.9823], ["O", 0.4669, 0.7666, 0.9573], ["La", 0.7212, 0.6847, 0.6628], ["Hf", 0.8867, 0.1413, 0.8226], ["O", 0.4342, 0.2906, 0.8569], ["Hf", 0.7326, 0.2562, 0.5418], ["O", 0.9669, 0.6772, 0.553], ["Hf", 0.0194, 0.9199, 0.6539], ["La", 0.8332, 0.8494, 0.5594], ["O", 0.8159, 0.7562, 0.7224], ["Hf", 0.3441, 0.407, 0.9057], ["O", 0.0335, 0.4514, 0.549], ["Hf", 0.1676, 0.3874, 0.5875], ["O", 0.7749, 0.1721, 0.7741], ["O", 0.4766, 0.2818, 0.9439], ["Hf", 0.1368, 0.8904, 0.827], ["O", 0.6247, 0.6296, 0.99], ["O", 0.4183, 0.5391, 0.7887], ["O", 0.8171, 0.5036, 0.637], ["O", 0.3598, 0.8782, 0.4463], ["O", 0.9465, 0.293, 0.9638], ["O", 0.7324, 0.6617, 0.5761], ["O", 0.2533, 0.2784, 0.6957], ["O", 0.7379, 0.4477, 0.5352], ["O", 0.3255, 0.2712, 0.5888], ["O", 0.0455, 0.5377, 0.4687], ["O", 0.2396, 0.561, 0.5643], ["O", 0.5998, 0.3835, 0.7972], ["Hf", 0.0956, 0.3799, 0.8435], ["La", 0.4071, 0.2099, 0.5207], ["O", 0.769, 0.3974, 0.7291], ["O", 0.593, 0.2109, 0.5787], ["Hf", 0.6432, 0.2638, 0.7447], ["O", 0.7479, 0.9157, 0.7931], ["O", 0.2364, 0.2762, 0.8065], ["Hf", 0.9245, 0.4384, 0.7594], ["O", 0.7847, 0.5095, 0.9509], ["O", 0.9501, 0.2498, 0.8732], ["O", 0.8419, 0.1065, 0.536], ["O", 0.0504, 0.3953, 0.6356], ["Hf", 0.7259, 0.9107, 0.8546], ["La", 0.4537, 0.9572, 0.7677], ["O", 0.5, 0.0226, 0.4897], ["O", 0.0687, 0.1125, 0.6462], ["O", 0.6862, 0.0991, 0.8551], ["O", 0.2736, 0.0136, 0.8096], ["O", 0.0163, 0.0227, 0.7957], ["Hf", 0.5739, 0.2063, 0.888], ["Hf", 0.6287, 0.566, 0.7901], ["Hf", 0.1063, 0.611, 0.5222], ["Hf", 0.8644, 0.5148, 0.5758], ["Hf", 0.3825, 0.8827, 0.6673], ["Hf", 0.1202, 0.6748, 0.749], ["O", 0.9711, 0.496, 0.8802], ["O", 0.8894, 0.9872, 0.8677], ["O", 0.5496, 0.5183, 0.4743], ["Hf", 0.8698, 0.37, 0.914], ["O", 0.6336, 0.1273, 0.9726], ["O", 0.6064, 0.6139, 0.7326], ["O", 0.2028, 0.7307, 0.4844], ["O", 0.0148, 0.3164, 0.7174], ["O", 0.1431, 0.02, 0.8802], ["Hf", 0.2762, 0.1424, 0.8566], ["O", 0.4228, 0.0707, 0.8887], ["O", 0.9951, 0.8073, 0.9588], ["O", 0.2372, 0.7444, 0.7985], ["O", 0.3255, 0.0264, 0.5532], ["O", 0.8688, 0.3742, 0.4476], ["Hf", 0.4261, 0.6053, 0.7121], ["Hf", 0.6209, 0.0606, 0.6304], ["Hf", 0.4106, 0.346, 0.7854], ["O", 0.2447, 0.503, 0.8592], ["O", 0.8795, 0.8759, 0.4481], ["O", 0.7007, 0.332, 0.8958], ["Hf", 0.1498, 0.4267, 0.6886], ["O", 0.8359, 0.9965, 0.9513], ["La", 0.1377, 0.1228, 0.7267], ["O", 0.4163, 0.0795, 0.635], ["O", 0.7964, 0.7371, 0.8699], ["O", 0.3798, 0.3688, 0.4473], ["O", 0.3231, 0.7024, 0.6659], ["Hf", 0.3627, 0.6432, 0.8392], ["O", 0.3246, 0.002, 0.7161], ["O", 0.7461, 0.7143, 0.4878], ["O", 0.0568, 0.5337, 0.8019], ["O", 0.1279, 0.6253, 0.9885], ["O", 0.2472, 0.55, 0.7278], ["O", 0.4896, 0.179, 0.7723], ["O", 0.0448, 0.7958, 0.8742], ["O", 0.3235, 0.805, 0.8719], ["La", 0.6266, 0.6545, 0.9094], ["O", 0.078, 0.8162, 0.7129], ["Hf", 0.6116, 0.6037, 0.5272], ["O", 0.6798, 0.2436, 0.479], ["Hf", 0.9556, 0.1302, 0.5848], ["O", 0.5851, 0.8729, 0.8947], ["O", 0.4951, 0.5353, 0.5695], ["Hf", 0.9983, 0.9415, 0.9164], ["O", 0.281, 0.9563, 0.9581], ["O", 0.6246, 0.9507, 0.5769], ["O", 0.553, 0.6899, 0.8315], ["O", 0.6316, 0.2076, 0.6816], ["O", 0.0121, 0.9569, 0.5855], ["Hf", 0.4709, 0.9, 0.5486], ["Hf", 0.8934, 0.8847, 0.7509], ["O", 0.0112, 0.5514, 0.7185], ["La", 0.4453, 0.32, 0.652], ["O", 0.2358, 0.211, 0.4785], ["Hf", 0.9423, 0.6515, 0.8429], ["O", 0.4691, 0.3854, 0.7256], ["O", 0.2859, 0.4621, 0.9609], ["O", 0.5743, 0.9143, 0.6654], ["O", 0.4528, 0.5496, 0.8909], ["O", 0.9791, 0.3004, 0.7992], ["O", 0.9982, 0.773, 0.7935], ["O", 0.212, 0.9268, 0.6396], ["Hf", 0.2435, 0.088, 0.6058], ["O", 0.4132, 0.8017, 0.5997], ["Hf", 0.3765, 0.6169, 0.6083], ["O", 0.805, 0.0961, 0.6273], ["La", 0.8531, 0.3011, 0.6625], ["O", 0.8144, 0.56, 0.8032], ["O", 0.1183, 0.2068, 0.5711]]}, "definitions": "The barrier for holes is the channel's valence edge less the insulator's, and that for electrons is the insulator's conduction edge less the channel's. By our own rule, the glass's valence edge passes over one filled level for every 20 anions, which in oxides usually puts it 0.2 to 0.7 eV under the highest, and with nitrogen can put it further. Its conduction edge passes over up to as many empty levels that are spread over fewer than ten atoms.", "run_times": ["r²SCAN and HSE06 on the channel's crystal in our DFT code (8 atoms): 26 s on 16 vCPUs (Intel Xeon).", "melt, quench and vibrations of the glass with PET-MAD, 6 runs (87 atoms): 775 to 842 s each on 4 vCPUs (Intel Xeon).", "r²SCAN relaxation of the glass in our DFT code, 6 runs (87 atoms): 113 to 552 s each on 16 vCPUs (AMD EPYC, Intel Xeon).", "levels of the glass in our DFT code, once with HSE06 and twice with dielectric-dependent PBE0, 6 runs (87 atoms): 281 to 565 s each on 16 vCPUs (AMD EPYC).", "melt and quench of the insulator on the channel with PET-MAD, 10 runs (220 atoms): 549 to 1,159 s each on 16 vCPUs (AMD EPYC).", "r²SCAN relaxation of the stack in our DFT code, 10 runs (220 atoms): 213 to 543 s each on 16 vCPUs (AMD EPYC, Intel Xeon)."]}